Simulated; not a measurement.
{"formula": "Mg3InAl", "space_group": "Pnma", "property": "relaxed structure and formation energy", "method": {"name": "r²SCAN", "program": "dft", "known_error": "On alloys and other crystals with few anions or none in our tests, it missed measured formation enthalpies by 0.05 eV per atom and volumes by 1.5% on average. Its competing phases and elements may have used any of our builds. Put on one zero, their energies agreed within 0.13 meV per atom in nine of ten, but about one magnetic run in fifty ended in another state."}, "notes": ["A learned potential took the relaxation's first steps, and DFT finished it. No distortion of lower symmetry was looked for, except any that an order of spins or orbitals brings, so the crystal may be unstable against one.", "The hull is built from a list of measured and predicted phases of these elements, in the same method. Most of those were relaxed by a learned potential and then loosely by DFT, which in a few left the potential's cell as it was.", "The states at the Fermi level are averaged over about 0.1 eV.", "A label such as Mg1 counts that element's sites, in the structure's order.", "The formation energy is relative to hcp Mg, tetragonal In and fcc Al.", "Our list of phases has no other structure of this formula, so none was compared."], "values": {"formation_energy_eV_per_atom": -0.054, "energy_above_hull_meV_per_atom": 35, "cohesive_energy_eV_per_atom": 2.28, "band_gap_eV": 0.0, "states_at_fermi_level_per_eV_per_atom": 0.36, "unenhanced_sommerfeld_coefficient_mJ_per_K2_per_mol_of_atoms": 0.84, "density_g_per_cm3": 3.4, "volume_Å3_per_atom": 20.97, "magnetic_order": "none", "dimensions_of_bonding": 3, "is_polar": false, "nearest_neighbours_Å": {"Mg–Al": 2.97, "Mg–In": 3.03}, "neighbours": {"Mg1": "3 Al (1 at 2.97 and 2 at 3.01 Å), 6 Mg (2 at 3.07, 2 at 3.09 and 2 at 3.18 Å) and 3 In (1 at 3.10, 1 at 3.13 and 1 at 3.20 Å) [cuboctahedron]", "Mg2": "4 Al (1 at 3.02, 2 at 3.08 and 1 at 3.21 Å), 3 In (1 at 3.03 and 2 at 3.10 Å) and 5 Mg (2 at 3.07, 2 at 3.09 and 1 at 3.20 Å) [cuboctahedron]", "Mg3": "1 Al at 3.05 Å, 4 In (2 at 3.06 and 2 at 3.15 Å) and 7 Mg at 3.09 to 3.20 Å [cuboctahedron]", "In": "10 Mg at 3.03 to 3.20 Å and 2 Al at 3.15 Å [cuboctahedron]", "Al": "8 Mg at 2.97 to 3.21 Å, 2 Al at 2.99 Å and 2 In at 3.15 Å [cuboctahedron]"}, "lowest_mixture_of_other_formulas": [{"formula": "Mg3In", "space_group": "Pm-3m", "share_of_atoms": 0.8, "formation_energy_eV_per_atom": -0.111, "structure_is_from": "the Materials Project"}, {"formula": "Al", "share_of_atoms": 0.2}], "energy_above_that_mixture_meV_per_atom": 35}, "structure": {"cell": {"a": 6.229, "b": 4.358, "c": 15.449}, "sites": [["Mg", "4c", 0.1174, 0.25, 0.1445], ["Mg", "4c", 0.1302, 0.25, 0.5477], ["Mg", "4c", 0.1317, 0.25, 0.7549], ["In", "4c", 0.1201, 0.25, 0.3514], ["Al", "4c", 0.1143, 0.25, 0.9522]], "relaxed_in": "r²SCAN", "before_relaxation": {"source": "a calculated one from the Alexandria database", "space_group": "Pnma", "cell": {"a": 6.167, "b": 4.383, "c": 15.912}, "sites": [["Mg", "4c", 0.1111, 0.25, 0.1436], ["Mg", "4c", 0.1317, 0.25, 0.5476], ["Mg", "4c", 0.1387, 0.25, 0.7543], ["In", "4c", 0.1113, 0.25, 0.3506], ["Al", "4c", 0.1151, 0.25, 0.9541]]}}, "notes_on_the_results": {"notes": ["No moments survive from a start with parallel spins."]}, "run_times": {"relaxation_and_ground_state": ["The learned potential PET-MAD, first guess at the structure, which DFT may not use (20 atoms): 11 s on 4 vCPUs (AMD EPYC).", "r²SCAN single point, 2 runs (20 atoms): 23 s (80 k-points, light settings) and 33 s (24 k-points, spin-polarised) on 4 vCPUs (Intel Xeon).", "r²SCAN single point, 2 runs (20 atoms): 8 s (216 k-points) and 8 s (80 k-points, spin-polarised, light settings) on 16 vCPUs.", "r²SCAN relaxation, 2 runs (20 atoms): 17 s (100 k-points, 5 steps) and 18 s (216 k-points, 6 steps) on 16 vCPUs (Intel Xeon).", "r²SCAN single point with band energies (20 atoms, 112 k-points, bands at 138 k-points): 16 s on 16 vCPUs (Intel Xeon).", "Together these used 22 vCPU-minutes."]}}